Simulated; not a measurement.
{"formula": "FrLiCdSe2", "space_group": "I-4m2", "property": "orbital make-up of the electronic states", "method": {"name": "r²SCAN+rVV10, with Löwdin's projections of the states", "program": "our DFT code", "known_error": "In our tests on 61 crystals, our DFT code and VASP agreed within 0.05 eV on a centre and 1 point on a share nine times in ten, but another choice of orbitals often changes a share by 10 to 60% of itself, and typically moves a centre by 0.1 eV, or by 0.3 for an early metal's d and 0.7 for a metal's p."}, "notes": ["Our DFT code projects the states on free atoms' orbitals, made orthogonal by Löwdin's method, and our own script averages over energy, so counts and shares are approximate.", "A shell's centre is the mean energy of the middle 80% of its filled states, over all its element's atoms, and its marks are the means around their 10% and 90% points. Its count includes its share of the bonds, so a formally empty shell has one too.", "In our tests against measurement (in arXiv:1505.05245 and arXiv:2007.11150), r²SCAN put the d states of Zn and Cd 1.6 to 3.2 eV too high.", "Energies are from the valence-band top, and states are counted down to −17 eV. A shell may have gaps between its marks, so its centre is a mean and needn't be a level. Weight in a distant band can pull a mark far out, and the centre too.", "The shares of the highest filled and the lowest empty state are means over any states that are degenerate with them. Those within 0.3 eV can differ, since a flatter band nearby can outweigh that state.", "These states are calculated without spin–orbit coupling, which would split Se 4p.", "The remaining notes are on the crystal's structure and ground state.", "Nearly all the compounds of Fr from which the hull is built are copies of like elements' compounds, so a missing competing phase is likelier than usual.", "The gap in r²SCAN+rVV10 is typically 20 to 30% too narrow, by our tests.", "With spin–orbit coupling a gap in r²SCAN+rVV10 is usually too narrow, so it needn't be nearer the real one than the gap without."], "caution": "Some of these results are doubtful; see the notes after them.", "values": {"filled_shells": {"Cd 4d": {"electrons_per_atom": 10.0, "centre_eV": -7.81, "lower_mark_eV": -8.0, "upper_mark_eV": -7.5}, "Se 4p": {"electrons_per_atom": 5.2, "centre_eV": -1.37, "lower_mark_eV": -3.5, "upper_mark_eV": -0.4}}, "shares_within_0.3_eV_of_the_valence_band_top_percent": {"Se 4p": 95, "Cd 4d": 3, "the rest": 2}, "shares_within_0.3_eV_of_the_conduction_band_bottom_percent": {"Se 4p": 16, "the rest": 84}, "shares_of_the_highest_filled_state_percent": {"Se 4p": 95, "Cd 4d": 3, "the rest": 2}, "shares_of_the_lowest_empty_state_percent": {"Se 4p": 11, "the rest": 89}}, "structure": {"cell": {"a": 4.395, "c": 14.835}, "sites": [["Fr", "2a", 0, 0, 0], ["Li", "2c", 0, 0.5, 0.25], ["Cd", "2d", 0, 0.5, 0.75], ["Se", "4e", 0, 0, 0.3512]], "relaxed_in": "r²SCAN+rVV10", "starting_structure": "a guess, made by putting other elements into another crystal's structure, with its cell estimated from like compounds, by learned potentials and a fit to DFT's volumes"}, "ground_state": {"method": "r²SCAN+rVV10", "program": "our DFT code", "energy_above_hull_meV_per_atom": 0, "magnetic_order": "none"}, "notes_on_the_results": {"notes": ["The rest of the states lies in shells that aren't named, such as most elements' outer s, or in no orbital, as between the atoms. At the conduction-band bottom it is so large that the named shells are a poor description. Most metals' empty p shells aren't projected on, so their neighbours' counts and shares take in part of that weight."]}, "run_times": {"this_property": ["Our DFT code, r²SCAN+rVV10 single point with density of states (5 atoms, 6×6×6 k-mesh, 13×13×13 k-mesh for the density of states): 17 s on 16 vCPUs (Intel Xeon)."]}}